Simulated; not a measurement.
{"formula": "SmCo4B", "space_group": "P6/mmm", "property": "Bader charges", "method": {"name": "r²SCAN, with Bader's analysis of the density", "program": "our DFT code", "known_error": "In our tests on ten compounds of lanthanides with 4f in the core, our DFT code's charge on the lanthanide was 0.03 to 0.08 e higher than VASP's, and no other element's differed by more."}, "notes": ["A Bader charge is not an oxidation state: in a salt it's usually smaller, and in an alloy it also counts how the atoms share the space.", "Our own script averages the atoms' charges, and gives any maximum of the density on a bond between two like atoms of a non-metal or metalloid to those atoms.", "Electrons between the atoms, as in an electride, count as an atom's unless the density has a maximum there.", "The remaining notes are on the crystal's structure and ground state.", "Sm is calculated as trivalent, with its 4f electrons held in the core, so their moment and levels are left out. Its PAW file is pslibrary's, regenerated with an added f projector that was set by agreement with VASP.", "r²SCAN puts the magnetic metals Cr, Fe and Co too low in energy beside many of their compounds, so one that has been made can seem unstable, most of all where that element is among its competing phases.", "r²SCAN can give a metal moments that are too large, or that the real one lacks, and can choose the wrong order."], "caution": "The crystal's structure or ground state is in some doubt; see the notes after the results.", "structure": {"cell": {"a": 5.067, "c": 6.77}, "sites": [["Sm", "1a", 0, 0, 0], ["Sm", "1b", 0, 0, 0.5], ["Co", "2c", "1/3", "2/3", 0], ["Co", "6i", 0.5, 0, 0.2867], ["B", "2d", "1/3", "2/3", 0.5]], "relaxed_in": "r²SCAN", "starting_structure": "a calculated one from the Materials Project"}, "values": {"mean_charges_e": {"Sm": 1.47, "Co": -0.24, "B": -0.52}, "mean_basin_volumes_Å3": {"Sm": 16.4, "Co": 12.6, "B": 8.4}}, "ground_state": {"method": "r²SCAN", "program": "our DFT code", "energy_above_hull_meV_per_atom": 60, "magnetic_order_without_4f_moments": "ferromagnetic", "kind_of_order_is_decided_in_this_method": false}, "notes_on_the_results": {"notes": ["The remaining notes are on the crystal's structure and ground state.", "The magnetic order is undecided, since no other order was obtained on this structure.", "A distortion to a lower symmetry strains the crystal by up to 1.4% and shifts atoms by up to 0.03 Å, which is averaged out in the structure that is given."]}, "run_times": {"this_property": ["Our DFT code, r²SCAN single point with Bader charges (12 atoms, 800 k-points, spin-polarised): 72 s on 16 vCPUs (AMD EPYC)."]}}